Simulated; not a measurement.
{"formula": "LaCuZnIn", "space_group": "F-43m", "property": "orbital make-up of the electronic states", "method": {"name": "r²SCAN, with Löwdin's projections of the states", "program": "our DFT code", "known_error": "In our tests on 61 crystals, our DFT code and VASP agreed within 0.05 eV on a centre and 1 point on a share nine times in ten, but another choice of orbitals often changes a share by 10 to 60% of itself, and typically moves a centre by 0.1 eV, or by 0.3 for an early metal's d and 0.7 for a metal's p."}, "notes": ["Our DFT code projects the states on free atoms' orbitals, made orthogonal by Löwdin's method, and our own script averages over energy, so counts and shares are approximate.", "A shell's centre is the mean energy of the middle 80% of its filled states, over all its element's atoms, and its marks are the means around their 10% and 90% points. Its count includes its share of the bonds, so a formally empty shell has one too.", "In our tests against measurement (in arXiv:1505.05245 and arXiv:2007.11150), r²SCAN put the d states of Zn and Cd 1.6 to 3.2 eV too high.", "Energies are from the Fermi level, and states are counted down to −12 eV, or −17 for La 5d, Zn 3d, In 5s and In 5p. A shell may have gaps between its marks, so its centre is a mean and needn't be a level. Weight in a distant band can pull a mark far out, and the centre too.", "Densities of states are of both spins, and are converged to about 5%, except beside narrow peaks and in dips. Those at the Fermi level are averaged over about 0.1 eV, so beside a steep edge they take in its tail.", "The rest of the states lies in shells that aren't named, such as most elements' outer s, or in no orbital, as between the atoms. Most metals' empty p shells aren't projected on, so their neighbours' counts and shares take in part of that weight.", "The d shell of La is wide enough to take in part of the neighbours' states, so its weight in the filled states and at the Fermi level can be too high.", "The f shell of La is empty in the free atom, so its count is mixed in from other states, and its weight in the filled states and at the Fermi level depends much on the projection.", "These states are calculated without spin–orbit coupling, which would split In 5p."], "values": {"filled_shells": {"La 5d": {"electrons_per_atom": 2.9, "centre_eV": -2.58, "lower_mark_eV": -5.8, "upper_mark_eV": -0.7}, "La 4f": {"electrons_per_atom": 0.2, "centre_eV": -1.67, "lower_mark_eV": -4.3, "upper_mark_eV": -0.2}, "Cu 3d": {"electrons_per_atom": 9.7, "centre_eV": -3.05, "lower_mark_eV": -3.5, "upper_mark_eV": -2.5}, "Zn 3d": {"electrons_per_atom": 9.9, "centre_eV": -7.76, "lower_mark_eV": -7.9, "upper_mark_eV": -7.7}, "In 5s": {"electrons_per_atom": 1.2, "centre_eV": -5.96, "lower_mark_eV": -7.9, "upper_mark_eV": -2.7}, "In 5p": {"electrons_per_atom": 2.6, "centre_eV": -2.47, "lower_mark_eV": -5.2, "upper_mark_eV": -0.7}}, "states_at_the_fermi_level_per_eV_per_atom": 0.37, "mean_states_per_eV_per_atom_in_ranges_from_the_fermi_level": {"−1.5 to 0 eV": 0.47, "−0.3 to 0 eV": 0.32, "0 to 0.3 eV": 0.44, "0 to 1.5 eV": 0.45}, "shares_at_the_fermi_level_percent": {"La 5d": 35, "In 5p": 22, "La 4f": 10, "In 5s": 5, "Cu 3d": 4, "the rest": 23}, "states_at_the_fermi_level_per_eV_per_atom_of_its_element": {"La 5d": 0.53, "La 4f": 0.15, "Cu 3d": 0.064, "Zn 3d": 0.007, "In 5s": 0.077, "In 5p": 0.33}}, "structure": {"cell": {"a": 6.94}, "sites": [["La", "4a", 0, 0, 0], ["Cu", "4c", 0.25, 0.25, 0.25], ["Zn", "4d", 0.75, 0.75, 0.75], ["In", "4b", 0.5, 0.5, 0.5]], "relaxed_in": "r²SCAN", "starting_structure": "a calculated one from the Alexandria database"}, "ground_state": {"method": "r²SCAN", "program": "our DFT code", "energy_above_hull_meV_per_atom": 97, "magnetic_order": "none"}, "notes_on_the_results": {"notes": ["Within 1.5 eV of the Fermi level the density of states, per eV and atom and averaged over about 0.1 eV, is highest (1.21) at −1.30 eV. It stays above half of that from −1.43 to −1.07 eV. Within 1.5 eV of the Fermi level it is lowest (0.21) at +0.75 eV."]}, "run_times": {"this_property": ["Our DFT code, r²SCAN single point with density of states (4 atoms, 9×9×9 k-mesh, 16×16×16 k-mesh for the density of states): 25 s on 4 vCPUs (AMD EPYC)."]}}